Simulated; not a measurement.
{"formula": "SrLaAuZn", "space_group": "F-43m", "property": "relaxed structure and formation energy", "method": {"name": "r²SCAN", "program": "dft", "known_error": "On alloys and other crystals with few anions or none in our tests, it missed measured formation enthalpies by 0.05 eV per atom and volumes by 1.5% on average. Its competing phases and elements may have used any of our builds. Put on one zero, their energies agreed within 0.13 meV per atom in nine of ten, but about one magnetic run in fifty ended in another state."}, "notes": ["A learned potential took the relaxation's first steps, and DFT finished it. No distortion of lower symmetry was looked for, except any that an order of spins or orbitals brings, so the crystal may be unstable against one.", "The values with spin–orbit coupling rest on a further run, with no atom moved. All the others leave it out.", "The hull is built from a list of measured and predicted phases of these elements, in the same method. Most of those were relaxed by a learned potential and then loosely by DFT, which in a few left the potential's cell as it was.", "In our tests the cohesive energies of 22 transition metals missed by 0.4 eV per atom on average, and a compound carries its elements' errors in proportion.", "The states at the Fermi level are averaged over about 0.1 eV.", "Our list of phases has no other structure of this formula, so none was compared."], "values": {"formation_energy_eV_per_atom": -0.516, "energy_above_hull_meV_per_atom": 81, "cohesive_energy_eV_per_atom": 3.17, "band_gap_eV": 0.0, "states_at_fermi_level_per_eV_per_atom": 0.67, "unenhanced_sommerfeld_coefficient_mJ_per_K2_per_mol_of_atoms": 1.59, "density_g_per_cm3": 7.47, "volume_Å3_per_atom": 27.16, "magnetic_order": "none", "formation_energy_with_spin_orbit_eV_per_atom": -0.524, "band_gap_with_spin_orbit_eV": 0.0, "states_at_fermi_level_with_spin_orbit_per_eV_per_atom": 0.61, "dimensions_of_bonding": 3, "is_polar": false, "nearest_neighbours_Å": {"La–Au": 3.28, "Sr–Zn": 3.28}, "neighbours": {"Sr": "4 Zn at 3.28 Å, 4 Au at 3.28 Å and 6 La at 3.79 Å", "La": "4 Au at 3.28 Å, 4 Zn at 3.28 Å and 6 Sr at 3.79 Å", "Au": "4 La at 3.28 Å and 4 Sr at 3.28 Å", "Zn": "4 Sr at 3.28 Å and 4 La at 3.28 Å"}, "shortest_distances_of_other_pairs_Å": {"Au–Zn": 3.79}, "lowest_mixture_of_other_formulas": [{"formula": "Sr2Au", "space_group": "Pbca", "share_of_atoms": 0.375, "formation_energy_eV_per_atom": -0.59, "structure_is_by_analogy": true}, {"formula": "LaZn2", "space_group": "Imma", "share_of_atoms": 0.375, "formation_energy_eV_per_atom": -0.4, "structure_is_from": "the Materials Project"}, {"formula": "LaAu", "space_group": "Cmcm", "share_of_atoms": 0.25, "formation_energy_eV_per_atom": -0.9, "structure_is_from": "the Materials Project"}], "energy_above_that_mixture_meV_per_atom": 81}, "structure": {"cell": {"a": 7.574}, "sites": [["Sr", "4a", 0, 0, 0], ["La", "4b", 0.5, 0.5, 0.5], ["Au", "4c", 0.25, 0.25, 0.25], ["Zn", "4d", 0.75, 0.75, 0.75]], "relaxed_in": "r²SCAN", "before_relaxation": {"source": "a calculated one from the Alexandria database", "space_group": "F-43m", "cell": {"a": 7.616}, "sites": [["Sr", "4a", 0, 0, 0], ["La", "4b", 0.5, 0.5, 0.5], ["Au", "4c", 0.25, 0.25, 0.25], ["Zn", "4d", 0.75, 0.75, 0.75]]}}, "notes_on_the_results": {"notes": ["The formation energy is relative to fcc Sr (ferromagnetic in r²SCAN, unlike the real metal; the moments lower that metal by about 8 meV per Sr atom), double hcp La, fcc Au and hcp Zn.", "No lower state came from starting with parallel or opposed spins."]}, "run_times": {"relaxation_and_ground_state": ["The learned potential PET-MAD, first guess at the structure, which DFT may not use (4 atoms): 10 s on 4 vCPUs (AMD EPYC).", "r²SCAN single point, 9 runs: from 6 s (4 atoms, 7×7×7 k-mesh, light settings) to 45 s (8 atoms, 256 k-points, spin-polarised, light settings) on 4 vCPUs (Intel Xeon), summing to 2.5 min.", "r²SCAN relaxation, 2 runs (4 atoms, 4 steps): 11 s (7×7×7 k-mesh) and 34 s (2,000 k-points) on 4 vCPUs (Intel Xeon).", "r²SCAN single point with band energies (4 atoms, 432 k-points, bands at 72 k-points): 11 s on 4 vCPUs (Intel Xeon).", "r²SCAN single point with density of states (4 atoms, 11×11×11 k-mesh): 13 s on 4 vCPUs (Intel Xeon).", "r²SCAN+SOC single point with density of states (4 atoms, 11×11×11 k-mesh): 18 s on 16 vCPUs (Intel Xeon).", "Together these used 20 vCPU-minutes."]}}